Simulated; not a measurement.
{"formula": "VSe2", "space_group": "P-3m1", "property": "magnetic ground state among collinear orders", "method": {"name": "r²SCAN+rVV10", "program": "dft", "known_error": "On metals of V to Ni other than oxides and halides in our tests, it told rightly whether a magnet has a net moment or is an antiferromagnet in 82 of 96, made strong magnets' net moments 14% too large on average, and gave moments to 13 of 22 that have no magnetic order."}, "notes": ["The moments are spins alone, and a site's is that within a sphere whose radius is about 0.4 of its atom's shortest bond.", "The polarisation is averaged over about 0.1 eV.", "Moments that are too large can reverse the polarisation's sign, as they do in iron.", "In our tests, without rVV10, r²SCAN made most magnetic metals' net moments too large, a few by over half. A weak moment can be several times too large, and even a large one may not be real.", "Without a U, r²SCAN+rVV10 can turn an insulating sulfide or selenide with moments into a metal, as r²SCAN did GaV₄S₈ in our tests, though most such metals had no gap in HSE06 either."], "caution": "Some of these results are doubtful; see the notes after them.", "structure": {"cell": {"a": 3.407, "c": 6.127}, "sites": [["V", "1a", 0, 0, 0], ["Se", "2d", "1/3", "2/3", 0.2498]], "relaxed_in": "r²SCAN+rVV10", "starting_structure": "a calculated one from the Materials Project"}, "values": {"magnetic_order": "ferromagnetic", "kind_of_order_is_decided_in_this_method": false, "net_moment_μB_per_formula_unit": 1.08, "magnetisation_T": 0.2, "site_moments_μB": {"V": 1.23, "Se": -0.13}, "spin_polarisation_at_fermi_level_percent": 83, "list_of_orders": [{"order": "parallel spins", "energy_meV_per_magnetic_atom": 0}, {"order": "spins opposed in none of the V–V pairs at 3.41 Å, none at 5.90 Å and all at 6.12 Å", "energy_meV_per_magnetic_atom": 3.0}, {"order": "spins opposed in 2/3 of the V–V pairs at 3.41 Å, 2/3 at 5.90 Å and none at 6.12 Å", "energy_meV_per_magnetic_atom": 39}, {"order": "spins opposed in 2/3 of the V–V pairs at 3.41 Å, 2/3 at 5.90 Å and half at 6.12 Å", "energy_meV_per_magnetic_atom": 41}]}, "ground_state": {"method": "r²SCAN+rVV10", "program": "dft", "energy_above_hull_meV_per_atom": 11}, "notes_on_the_results": {"notes": ["By their coarse meshes of k-points, the list's energies can be several meV off.", "Another structure of this formula, one built by analogy with a form of TaSe₂, in space group R3m, lies 5 meV per atom below the crystal.", "The magnetic order is undecided, since the lowest states are too close to rank with confidence. One of them has opposed spins and no net moment, and the values are for another.", "This is the lowest state found from nine collinear starts. The list's distances and energies, per V, are from rougher runs with fewer k-points, on the structure relaxed from parallel spins. With the two compared states relaxed and with the full k-points, the best other state lies 3.2 meV per V higher. The list leaves out further states, from +41 up."]}}